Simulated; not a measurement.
{"formula": "MgFeTiO4", "space_group": "P4_1", "property": "electric field gradients and quadrupole couplings", "method": {"name": "r²SCAN+U (U = 2.5 eV on Fe and 1.4 eV on Ti)", "program": "dft", "known_error": "In our tests on 74 crystals, none a known magnet or with a U, 83 quadrupole couplings lay typically 10% from the measured ones, but small ones can be far off, and in four salts with nearly degenerate d orbitals Fe's Mössbauer splittings were mostly 1.6 to 3 times too large."}, "notes": ["The gradients are for atoms at rest. Vzz is the tensor's principal value of largest size. A coupling is the size of eQVzz/h, for the isotope's tabulated quadrupole moment Q (Stone, IAEA, INDC(NDS)-0833, 2021). A site's number counts its element's sites in the structure's order.", "The gradients are those of the magnetic state, whose order, uneven filling of the orbitals or slight distortion can give a site a gradient or an asymmetry that the structure's symmetry forbids. Where it makes a site's atoms differ, the largest is given. An NQR line leaves out the hyperfine field of that order, which would split it.", "The remaining notes are on the crystal's structure and ground state.", "In our tests on oxides, the gap in r²SCAN with a U missed measured ones by 0.5 eV on average, and was about as often too wide as too narrow.", "r²SCAN+U can choose the wrong magnetic order, or give one to a crystal that really has none.", "With a U, an order of the d orbitals can distort a crystal far more than it really does."], "caution": "The crystal's structure or ground state is in some doubt; see the notes after the results.", "structure": {"cell": {"a": 6.041, "c": 8.471}, "sites": [["Mg", "4a", 0.2409, 0.2505, 0], ["Fe", "4a", 0.2506, 0.4966, 0.3781], ["Ti", "4a", 0.0039, 0.2632, 0.6204], ["O", "4a", 0.0085, 0.2257, 0.3934], ["O", "4a", 0.0236, 0.7576, 0.3592], ["O", "4a", 0.2273, 0.4791, 0.6318], ["O", "4a", 0.2394, 0.5338, 0.118]], "relaxed_in": "r²SCAN+U (U = 2.5 eV on Fe and 1.4 eV on Ti)", "starting_structure": "a calculated one from the Open Quantum Materials Database"}, "values": {"sites": {"Mg": {"Vzz_1e21_V_per_m2": 0.4, "asymmetry": 0.25, "isotope": "25Mg", "quadrupole_coupling_size_MHz": 1.92, "highest_NQR_line_MHz": 0.568}, "Fe": {"Vzz_1e21_V_per_m2": 14.8, "asymmetry": 0.2}, "Ti": {"Vzz_1e21_V_per_m2": 1.31, "asymmetry": 0.6, "Vzz_axis": "at 67° to its shortest bond (to O)", "isotope": "49Ti", "quadrupole_coupling_size_MHz": 7.8, "highest_NQR_line_MHz": 1.61}, "O1": {"Vzz_1e21_V_per_m2": 0.61, "asymmetry": 0.79, "isotope": "17O", "quadrupole_coupling_size_MHz": 0.376, "highest_NQR_line_MHz": 0.103}, "O2": {"Vzz_1e21_V_per_m2": -0.58, "asymmetry": 0.45, "isotope": "17O", "quadrupole_coupling_size_MHz": 0.357, "highest_NQR_line_MHz": 0.103}, "O3": {"Vzz_1e21_V_per_m2": -0.81, "asymmetry": 0.61, "isotope": "17O", "quadrupole_coupling_size_MHz": 0.499, "highest_NQR_line_MHz": 0.141}, "O4": {"Vzz_1e21_V_per_m2": 0.63, "asymmetry": 0.16, "isotope": "17O", "quadrupole_coupling_size_MHz": 0.389, "highest_NQR_line_MHz": 0.116}}}, "ground_state": {"method": "r²SCAN+U", "program": "dft", "energy_above_hull_meV_per_atom": 23, "magnetic_order": "antiferromagnetic"}, "notes_on_the_results": {"notes": ["The remaining notes are on the crystal's structure and ground state.", "The crystal's relaxation began in space group P4_122 with 28 atoms in the primitive cell, and didn't keep that symmetry.", "The lowest calculated mixture of competing phases rests on the fitted energy of Fe, with which that metal's compounds are usually off by 0.1 eV for each of its atoms, and seldom by over 0.3. Alloys and other metal-rich compounds of Fe are left out in r²SCAN+U, and one of them might lower the mixture.", "The electrons with a U may settle in several states, and this is the lowest that a search found in this cell."]}, "run_times": {"this_property": ["r²SCAN+U single point with electric field gradients (56 atoms, 54 k-points, spin-polarised): 89 s on 16 vCPUs (Intel Xeon)."]}}